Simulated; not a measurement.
{"formula": "BiPO4", "space_group": "P2_1/c", "property": "band gap under pressure", "method": {"name": "r²SCAN, from cells of slightly less and more volume with the shape and atoms relaxed, at 0 K", "program": "dft", "known_error": "In our tests of r²SCAN on nine mostly stiff crystals without moments, the gap's dE/d ln V was on average 1.0 eV from the measured one and its dE/dP 7 meV per GPa, though a soft crystal's error per GPa can be many times that."}, "notes": ["The slopes leave out spin–orbit coupling, which can change them.", "The remaining notes are on the crystal's structure and ground state.", "With spin–orbit coupling a gap in r²SCAN is usually too narrow, so it needn't be nearer the real one than the gap without."], "caution": "Some of these results are doubtful; see the notes after them.", "values": {"gap_slope_with_pressure_meV_per_GPa": 25.4, "gap_slope_with_log_volume_eV": -2.68, "least_direct_gap_slope_with_log_volume_eV": null, "hydrostatic_bulk_modulus_GPa": 105}, "measured": ["The measured bulk modulus is 101 GPa, at room temperature, by x-ray diffraction under pressure, on a powder (Errandonea et al., arXiv:1503.00316, 2015).", "A bulk modulus that is fitted to volumes under pressure depends on how fast the fit lets it rise with pressure, and can be off by several per cent. At room temperature it also tends to lie below its value at 0 K.", "Measured: bulk modulus 101 GPa (monazite-type monoclinic (phase II), 300 K, high-pressure powder XRD)."], "structure": {"cell": {"a": 6.486, "b": 6.966, "c": 8.172, "beta": 126.43}, "sites": [["Bi", "4e", 0.1979, 0.1429, 0.2858], ["P", "4e", 0.315, 0.6623, 0.2018], ["O", "4e", 0.1418, 0.6577, 0.6233], ["O", "4e", 0.1814, 0.5067, 0.2393], ["O", "4e", 0.3542, 0.6014, 0.0376], ["O", "4e", 0.4072, 0.2042, 0.1155]], "relaxed_in": "r²SCAN", "starting_structure": "a calculated one from the Materials Project"}, "ground_state": {"method": "r²SCAN", "program": "dft", "energy_above_hull_meV_per_atom": 0, "band_gap_eV": 4.44, "band_gap_with_spin_orbit_eV": 3.74, "magnetic_order": "none"}, "notes_on_the_results": {"notes": ["With 2% less and more volume (steps of 0.02 in ln V), and the shape and atoms relaxed, the pressure changes by +2.28 and −1.94 GPa, which is a bulk modulus of 105 GPa. Each 1% of volume changes a by 0.25%, b by 0.34% and c by 0.20%, and the angles too.", "The r²SCAN gap changes by +50 meV when squeezed and by −57 meV when stretched, so dE/d ln V is −2.68 eV and dE/dP is 25.4 meV per GPa.", "The least direct gap changes by +53 meV when squeezed and by −65 meV when stretched. Those make no single slope. The squeezed side alone gives a dE/d ln V of −2.63 eV and the stretched side −3.24, and neither counts as a result.", "The remaining notes are on the crystal's structure and ground state.", "Without spin–orbit coupling, a wide gap in r²SCAN of an oxide of Bi is typically within about 10% of the measured edge of absorption."]}, "run_times": {"this_property": ["r²SCAN relaxation in a fixed cell, 7 runs (24 atoms, 144 k-points): from 24 s (3 steps) to 46 s (5 steps) on 16 vCPUs, summing to 4.5 min.", "r²SCAN single point with band energies, 3 runs (24 atoms, 36 k-points): from 10 s (bands at 57 k-points) to 12 s (bands at 62 k-points) on 16 vCPUs (AMD EPYC), summing to 33 s.", "Together these used 81 vCPU-minutes."]}}